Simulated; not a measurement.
{"material": "amorphous SiO₂/largely crystalline HfO₂ with an oxide layer of 50% Al and 50% Ti, at 3.6×10¹⁴ cations/cm²", "family": "thinner and thicker dipole layers between amorphous silica and largely crystalline hafnia", "design": {"dopant": "Al", "codopant": "Ti", "share": 50, "cations": 4}, "added_cations_1e14_per_cm2": {"Al": 1.81, "Ti": 1.81}, "method": "Learned potentials made this structure. NEP89 quenched the two films, and PET-MAD relaxed them, and then, with every mass set to 25 u, melted the middle of the stack at 5000 K, held it at 3200 K for 4.5 ps, cooled it to 1400 K in 9 ps and then to 100 K, and relaxed it. r²SCAN at 500 eV (PAW, Γ point, dipole correction) then relaxed it for up to 12 steps, towards 0.12 eV/Å. Atoms tagged 0 stayed where the potentials put them, and those tagged 2 moved as one body. The undoped stacks' and crystalline oxides' values were calculated beforehand in the DFT code, with the same PAW files. A threshold shift is the vacuum step of a blank, which is the same stack with a layer of HfO₂, less this stack's. The blank's layer has as many cations as this one. What HSE06 adds to the blank is taken from a blank with eight. No cell was tested for whether bonds still join the silica to the hafnia.", "check_against_measurements": "At this dose the method failed its check. With La, Al and Y, mean shifts from the blank were 0.165 V off, where predicting no shift gives 0.166, though the three came out in the measured order. From the stack with no layer, which wasn't the check's zero, they were 0.05 V off. The measured values were interpolated or scaled from other doses, and the other elements and quantities are unchecked at this one. Measured with Al alone, in other stacks: +40 mV for each 10¹⁴/cm² (Suarez-Segovia et al., IEEE Electron Device Letters), and +0.12 V for 0.56 nm of its oxide (Zheng et al., IEEE Transactions on Electron Devices, 2022). Measured with Ti alone, in other stacks: about +0.25 V for 1 nm of its oxide (Maeng et al., Applied Physics Letters 96, 082905, 2010).", "limits": "There is no silicon channel, gate metal or fixed charge, and the layer was put at the interface by hand. The potentials have no explicit long-range electrostatics. PET-MAD's energies favour large dipoles more than r²SCAN's do, so it probably exaggerates differences between layers. The slab's free faces can set its gap. The melt's height is fixed by an assumed volume for each oxide, which the added thickness mostly repeats.", "note": "This is one small glass. Its step scatters from glass to glass by 0.6 to 1.2 V, depending on the layer, so only the mean of many is a prediction. A state's shares are as the DFT code divides it among the atoms, and another division would give other shares.", "zero_of_the_shifts": "The blank only adds HfO₂ to HfO₂, which should shift nothing, yet its vacuum step lies 0.21 ± 0.05 V from that of the stack with no layer, for an unknown cause. So the zero of these shifts is unsure by about that much, and those from the blank were mostly more negative than the measured ones.", "threshold_shift_of_all_cells_V": {"mean": 0.027, "standard_error": 0.071, "cells": 127, "mean_from_the_stack_with_no_layer": 0.244}, "r2SCAN": {"vacuum_step_hafnia_less_silica_eV": -2.702, "slab_gap_eV": 3.466, "highest_filled_state_shares": {"O": 0.95, "Si": 0.02, "Hf": 0.02, "Al": 0.0, "Ti": 0.01}, "lowest_empty_state_shares": {"O": 0.23, "Si": 0.01, "Hf": 0.02, "Al": 0.0, "Ti": 0.74}, "threshold_shift_V": 1.192, "largest_force_left_eV_per_angstrom": 0.254, "dopants": {"Al": {"effective_coordination_number": 4.45, "oxygen_bond_angstrom": 1.824, "share_of_its_oxygens_on_Si": 0.33, "share_of_its_oxygens_on_Hf": 0.67}, "Ti": {"effective_coordination_number": 3.92, "oxygen_bond_angstrom": 1.857, "share_of_its_oxygens_on_Si": 0.5, "share_of_its_oxygens_on_Hf": 0.62}}, "Si_O_Si_bridges": 43, "oxygens_on_one_Si": 10, "O_O_bonds": 0}, "structure_from_the_learned_potentials": {"cell_angstrom": [10.5, 10.5, 28.0], "elements": "O O O O O O Si O Si Si Si O O O O O Si Si Si O O O O O O Si Si Si O O O Si O O O O Si O O O O Si O O O O Si Si O O Si Si O O Si O O O O O Si Si Si Si O O O Si O O O Si O O Hf O O Hf O Hf O O O Hf O Hf O O O O Hf O Hf Hf Hf Hf O O O O O O Hf O O O Hf O Hf O O O O Hf O O Hf Hf O O O Hf O O Hf O Hf O O O Hf Hf O O O Hf Hf O O O O Hf O O Al O O Al Ti O O O O O Ti", "tags": "10111001101101000101001001100010000101111001000010001111001111100101010121112212222122111221211121121122211112112222121221122112211122122111222111111111111", "positions_angstrom": [[7.966, 2.587, 9.999], [5.072, 6.774, 6.625], [4.533, 7.029, 10.077], [10.079, 3.614, 13.384], [0.666, 9.88, 10.141], [7.881, 7.636, 6.288], [1.552, 8.604, 6.631], [5.841, 9.108, 10.669], [3.286, 5.945, 9.847], [4.148, 9.952, 6.463], [6.989, 10.1, 11.251], [1.665, 6.316, 9.813], [2.979, 3.093, 6.532], [7.705, 9.309, 12.427], [3.766, 5.393, 8.355], [9.77, 1.144, 8.72], [4.413, 2.364, 6.764], [8.647, 4.344, 13.207], [8.202, 1.289, 9.124], [3.492, 4.875, 11.059], [1.189, 4.68, 8.114], [5.832, 3.13, 6.456], [4.54, 1.161, 15.381], [2.469, 7.542, 7.495], [9.342, 5.638, 5.567], [0.142, 9.271, 11.569], [4.822, 10.264, 14.436], [9.357, 4.074, 6.014], [6.7, 7.83, 8.48], [0.802, 9.751, 7.494], [9.694, 7.976, 11.146], [0.252, 5.694, 8.975], [4.373, 0.968, 5.916], [9.897, 6.681, 7.975], [2.63, 5.498, 6.032], [8.84, 5.778, 12.479], [3.447, 0.871, 8.917], [6.454, 1.109, 11.625], [1.876, 1.648, 12.111], [5.79, 3.632, 10.804], [1.128, 8.731, 12.782], [7.42, 2.819, 6.736], [1.883, 1.278, 8.734], [5.434, 5.125, 12.941], [0.444, 3.66, 5.926], [4.423, 2.023, 8.352], [1.805, 4.212, 6.658], [0.62, 0.262, 8.733], [4.165, 2.733, 12.512], [3.784, 10.035, 8.056], [9.432, 7.019, 6.435], [6.34, 7.835, 6.902], [4.132, 0.167, 13.011], [9.65, 5.482, 10.124], [6.049, 7.656, 9.985], [7.701, 4.74, 14.473], [8.34, 2.939, 5.328], [7.462, 1.465, 7.669], [7.761, 3.217, 12.478], [3.759, 0.798, 10.505], [4.69, 4.151, 11.877], [8.856, 6.583, 11.08], [6.332, 5.64, 14.235], [3.541, 6.37, 7.08], [8.438, 3.956, 7.412], [7.897, 10.422, 9.919], [2.795, 9.296, 5.758], [6.958, 2.614, 11.253], [5.598, 9.187, 6.338], [7.282, 6.82, 10.687], [0.24, 7.899, 5.891], [3.485, 1.308, 12.02], [7.647, 3.121, 20.654], [2.06, 3.324, 14.219], [1.941, 6.551, 18.496], [8.885, 4.964, 19.048], [7.646, 10.122, 20.655], [3.808, 1.368, 21.151], [1.487, 2.443, 16.653], [1.143, 6.617, 22.246], [7.69, 1.37, 22.611], [10.175, 6.619, 20.852], [10.174, 3.118, 20.854], [0.365, 9.838, 14.284], [2.437, 4.867, 22.622], [1.143, 3.117, 22.247], [0.69, 8.291, 18.722], [6.395, 9.999, 14.596], [8.846, 1.41, 19.043], [7.69, 4.869, 22.61], [6.397, 3.116, 22.241], [8.401, 8.364, 18.791], [9.06, 4.868, 21.139], [2.258, 3.042, 18.498], [4.706, 5.106, 17.266], [7.544, 10.318, 18.526], [10.497, 1.367, 22.667], [0.974, 4.641, 18.435], [8.796, 10.279, 17.064], [5.25, 1.366, 22.672], [4.127, 8.967, 15.148], [5.7, 7.006, 17.706], [1.143, 10.116, 22.247], [10.496, 4.868, 22.668], [2.396, 6.621, 20.665], [3.878, 3.113, 17.018], [7.859, 3.171, 18.542], [3.466, 4.869, 18.999], [4.747, 1.12, 17.427], [10.173, 10.117, 20.856], [3.661, 1.51, 19.074], [5.77, 9.783, 17.738], [4.921, 10.117, 20.859], [6.397, 6.616, 22.24], [2.438, 1.37, 22.624], [5.25, 8.366, 22.672], [4.322, 8.402, 17.032], [9.06, 1.368, 21.139], [0.979, 1.262, 18.678], [2.395, 3.122, 20.664], [7.648, 6.621, 20.654], [7.409, 6.48, 18.534], [3.325, 8.304, 18.954], [2.438, 8.37, 22.621], [3.809, 8.367, 21.15], [9.233, 8.686, 14.96], [9.776, 8.264, 17.009], [5.25, 4.867, 22.672], [7.689, 8.369, 22.609], [5.379, 5.226, 15.484], [1.836, 9.937, 18.593], [10.205, 1.368, 16.906], [10.496, 8.366, 22.669], [4.921, 3.117, 20.859], [8.609, 6.399, 16.996], [6.397, 10.116, 22.241], [9.061, 8.367, 21.139], [0.692, 9.792, 16.593], [10.078, 0.035, 12.533], [0.494, 6.544, 16.969], [4.922, 6.616, 20.858], [3.808, 4.867, 21.151], [2.395, 10.123, 20.665], [3.259, 6.594, 16.965], [7.524, 8.744, 14.061], [6.718, 7.192, 14.221], [3.269, 10.207, 17.256], [9.963, 5.099, 17.476], [2.791, 2.184, 15.333], [6.567, 1.704, 18.017], [1.946, 0.804, 14.554], [9.326, 3.339, 17.121], [6.414, 4.594, 18.29], [10.112, 1.278, 14.912], [0.765, 2.226, 13.469]]}, "structure_after_r2SCAN": {"cell_angstrom": [10.5, 10.5, 28.0], "elements": "O O O O O O Si O Si Si Si O O O O O Si Si Si O O O O O O Si Si Si O O O Si O O O O Si O O O O Si O O O O Si Si O O Si Si O O Si O O O O O Si Si Si Si O O O Si O O O Si O O Hf O O Hf O Hf O O O Hf O Hf O O O O Hf O Hf Hf Hf Hf O O O O O O Hf O O O Hf O Hf O O O O Hf O O Hf Hf O O O Hf O O Hf O Hf O O O Hf Hf O O O Hf Hf O O O O Hf O O Al O O Al Ti O O O O O Ti", "tags": "10111001101101000101001001100010000101111001000010001111001111100101010121112212222122111221211121121122211112112222121221122112211122122111222111111111111", "positions_angstrom": [[7.874, 2.573, 10.011], [5.072, 6.774, 6.625], [4.465, 7.043, 10.07], [9.647, 3.456, 13.289], [0.59, 9.866, 10.137], [7.881, 7.636, 6.288], [1.552, 8.604, 6.631], [5.853, 9.048, 10.71], [3.219, 5.968, 9.808], [4.148, 9.952, 6.463], [6.909, 10.14, 11.268], [1.614, 6.382, 9.768], [2.979, 3.093, 6.532], [7.556, 9.459, 12.598], [3.766, 5.393, 8.355], [9.77, 1.144, 8.72], [4.413, 2.364, 6.764], [8.329, 4.395, 13.158], [8.202, 1.289, 9.124], [3.288, 4.852, 10.975], [1.189, 4.68, 8.114], [5.832, 3.13, 6.456], [3.578, 1.086, 15.286], [2.469, 7.542, 7.495], [9.342, 5.638, 5.567], [-0.216, 9.385, 11.471], [4.013, 10.22, 14.361], [9.357, 4.074, 6.014], [6.7, 7.83, 8.48], [0.802, 9.751, 7.494], [9.39, 8.071, 10.972], [0.252, 5.694, 8.975], [4.373, 0.968, 5.916], [9.897, 6.681, 7.975], [2.63, 5.498, 6.032], [8.736, 5.82, 12.479], [3.447, 0.871, 8.917], [6.298, 1.118, 11.581], [1.58, 1.75, 11.705], [5.505, 3.543, 10.657], [0.322, 8.87, 12.918], [7.42, 2.819, 6.736], [1.883, 1.278, 8.734], [5.095, 4.984, 12.898], [0.444, 3.66, 5.926], [4.423, 2.023, 8.352], [1.805, 4.212, 6.658], [0.62, 0.262, 8.733], [3.889, 2.66, 12.413], [3.784, 10.035, 8.056], [9.432, 7.019, 6.435], [6.34, 7.835, 6.902], [3.395, 0.11, 12.925], [9.638, 5.489, 10.134], [6.001, 7.612, 9.963], [7.349, 4.842, 14.412], [8.34, 2.939, 5.328], [7.462, 1.465, 7.669], [7.341, 3.402, 12.387], [3.709, 0.73, 10.486], [4.432, 4.051, 11.772], [8.747, 6.563, 11.034], [5.857, 5.559, 14.215], [3.541, 6.37, 7.08], [8.438, 3.956, 7.412], [7.88, 10.439, 9.971], [2.795, 9.296, 5.758], [6.734, 2.63, 11.155], [5.598, 9.187, 6.338], [7.155, 6.684, 10.659], [0.24, 7.899, 5.891], [3.151, 1.318, 11.878], [6.416, 3.123, 20.517], [1.624, 3.262, 13.939], [0.87, 6.504, 18.332], [7.716, 4.951, 18.925], [6.415, 10.124, 20.518], [2.577, 1.369, 21.015], [0.351, 2.543, 16.43], [-0.088, 6.618, 22.11], [6.46, 1.371, 22.475], [8.944, 6.62, 20.716], [8.943, 3.12, 20.718], [-0.759, 9.899, 14.293], [1.207, 4.869, 22.486], [-0.088, 3.118, 22.11], [-0.418, 8.29, 18.605], [5.588, 9.958, 14.429], [7.668, 1.439, 18.939], [6.459, 4.87, 22.473], [5.167, 3.118, 22.104], [7.245, 8.344, 18.722], [7.829, 4.869, 21.002], [1.119, 3.049, 18.31], [3.674, 5.083, 17.008], [6.451, 10.309, 18.395], [9.266, 1.368, 22.53], [-0.184, 4.618, 18.354], [7.834, 10.228, 17.068], [4.02, 1.368, 22.536], [3.314, 8.92, 15.042], [4.595, 6.992, 17.545], [-0.087, 10.118, 22.11], [9.265, 4.87, 22.532], [1.166, 6.622, 20.528], [2.804, 3.104, 16.854], [6.676, 3.17, 18.413], [2.332, 4.875, 18.816], [3.643, 1.09, 17.319], [8.942, 10.118, 20.719], [2.487, 1.502, 18.925], [4.664, 9.767, 17.635], [3.69, 10.118, 20.723], [5.166, 6.617, 22.104], [1.207, 1.372, 22.487], [4.019, 8.367, 22.535], [3.235, 8.38, 16.917], [7.83, 1.369, 21.003], [-0.152, 1.265, 18.472], [1.164, 3.123, 20.527], [6.417, 6.622, 20.517], [6.27, 6.477, 18.417], [2.185, 8.286, 18.809], [1.207, 8.371, 22.484], [2.579, 8.368, 21.013], [8.281, 8.58, 14.986], [8.718, 8.228, 16.962], [4.019, 4.868, 22.535], [6.459, 8.37, 22.472], [4.858, 5.126, 15.46], [0.712, 9.947, 18.397], [9.06, 1.473, 16.732], [9.265, 8.367, 22.532], [3.69, 3.118, 20.723], [7.52, 6.41, 16.922], [5.166, 10.117, 22.105], [7.83, 8.368, 21.002], [-0.282, 9.696, 16.397], [9.762, 0.41, 12.188], [-0.579, 6.491, 16.864], [3.691, 6.618, 20.721], [2.577, 4.868, 21.014], [1.164, 10.124, 20.528], [2.201, 6.547, 16.763], [6.754, 8.714, 13.998], [6.027, 7.145, 14.093], [2.178, 10.186, 17.08], [8.829, 5.092, 17.367], [1.806, 2.205, 15.2], [5.474, 1.679, 17.812], [0.844, 0.876, 14.293], [8.159, 3.361, 17.002], [5.226, 4.599, 18.247], [8.825, 1.084, 14.872], [0.209, 1.969, 12.866]]}, "run_times": ["melt and quench of 2 cells with the learned potential PET-MAD, 64 runs (155 atoms): 1,878 to 4,129 s each on 4 vCPUs (AMD EPYC, Intel Xeon).", "r²SCAN relaxation, 128 runs (155 atoms): 105 to 705 s each on 16 vCPUs (AMD EPYC, Intel Xeon).", "HSE06 single point, 4 runs (155 atoms): 358 to 824 s each on 16 vCPUs (AMD EPYC, Intel Xeon)."]}